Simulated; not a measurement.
{"formula": "LaP3O9", "space_group": "C222_1", "property": "electric field gradients and quadrupole couplings", "method": {"name": "r²SCAN", "program": "dft", "known_error": "In our tests on 74 crystals, 83 quadrupole couplings of various elements lay typically 10% from the measured ones, and within 25% four times in five, though small ones can be far off."}, "notes": ["The gradients are for atoms at rest. Vzz is the tensor's principal value of largest size. A coupling is the size of eQVzz/h, for the isotope's tabulated quadrupole moment Q (Stone, IAEA, INDC(NDS)-0833, 2021). A site's number counts its element's sites in the structure's order.", "The remaining notes are on the crystal's structure and ground state.", "The gap in r²SCAN is typically 20 to 30% too narrow, by our tests."], "caution": "Some of these results are doubtful; see the notes after them.", "values": {"sites": {"La": {"Vzz_1e21_V_per_m2": 9.88, "asymmetry": 0.98, "isotope": "139La", "quadrupole_coupling_size_MHz": 49.2, "highest_NQR_line_MHz": 9.46}, "P1": {"Vzz_1e21_V_per_m2": -5.07, "asymmetry": 0.97}, "P2": {"Vzz_1e21_V_per_m2": -8.09, "asymmetry": 0.59}, "O1": {"Vzz_1e21_V_per_m2": 13.8, "asymmetry": 0.33, "isotope": "17O", "quadrupole_coupling_size_MHz": 8.56, "highest_NQR_line_MHz": 2.52}, "O2": {"Vzz_1e21_V_per_m2": 8.77, "asymmetry": 0.23, "isotope": "17O", "quadrupole_coupling_size_MHz": 5.43, "highest_NQR_line_MHz": 1.61}, "O3": {"Vzz_1e21_V_per_m2": 14.3, "asymmetry": 0.31, "isotope": "17O", "quadrupole_coupling_size_MHz": 8.83, "highest_NQR_line_MHz": 2.6}, "O4": {"Vzz_1e21_V_per_m2": 8.53, "asymmetry": 0.17, "isotope": "17O", "quadrupole_coupling_size_MHz": 5.28, "highest_NQR_line_MHz": 1.58}, "O5": {"Vzz_1e21_V_per_m2": 8.66, "asymmetry": 0.25, "isotope": "17O", "quadrupole_coupling_size_MHz": 5.36, "highest_NQR_line_MHz": 1.59}}}, "structure": {"cell": {"a": 8.678, "b": 11.316, "c": 7.424}, "sites": [["La", "4a", 0.1266, 0, 0], ["P", "4a", 0.7474, 0, 0], ["P", "8c", 0.0076, 0.3262, 0.4511], ["O", "4b", 0, 0.3768, 0.25], ["O", "8c", 0.023, 0.1976, 0.0436], ["O", "8c", 0.1383, 0.3917, 0.9598], ["O", "8c", 0.1501, 0.3726, 0.5356], ["O", "8c", 0.1565, 0.0194, 0.6658]], "relaxed_in": "r²SCAN", "starting_structure": "a measured one from the Crystallography Open Database"}, "ground_state": {"method": "r²SCAN", "program": "dft", "energy_above_hull_meV_per_atom": 0, "magnetic_order": "none"}, "notes_on_the_results": {"notes": ["Where the asymmetry is near 1, Vzz's sign and axis say little.", "The remaining notes are on the crystal's structure and ground state.", "Learned potentials relaxed some other structures of this formula and put them higher, and DFT didn't calculate them, so one may still be lower."]}, "run_times": {"this_property": ["r²SCAN single point with electric field gradients (26 atoms, 128 k-points): 13 s on 16 vCPUs (AMD EPYC)."]}}